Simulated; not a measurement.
{"material": "amorphous SiO₂/largely crystalline HfO₂ with an oxide layer of 75% Sr and 25% Ho", "family": "dipole layers between amorphous silica and largely crystalline hafnia", "design": {"dopant": "Sr", "codopant": "Ho", "share": 25}, "added_cations_1e14_per_cm2": {"Ho": 1.81, "Sr": 5.44}, "method": "Learned potentials made this structure. NEP89 quenched the two films, and PET-MAD relaxed them, and then, with every mass set to 25 u, melted the middle of the stack at 5000 K, held it at 3200 K for 4.5 ps, cooled it to 1400 K in 9 ps and then to 100 K, and relaxed it. r²SCAN in our DFT code at 500 eV (PAW, Γ point, dipole correction) then relaxed it for up to 12 steps, towards 0.12 eV/Å. Atoms tagged 0 stayed where the potentials put them, and those tagged 2 moved as one body. The undoped stacks' and crystalline oxides' values were calculated beforehand in our DFT code, with the same PAW files. A threshold shift is the vacuum step of a blank, which is the same stack with a layer of HfO₂, less this stack's. The learned potential is poor for open 4f shells, so it melted Y in place of Ho, and only the DFT relaxation tells the two apart. There Ho is trivalent, with its 4f electrons held in the core, so their levels are left out of the gap.", "check_against_measurements": "This method missed its check: for six elements, differences between mean shifts were 0.32 V off, where 0.25 was allowed and predicting no change gives 0.44. That supports a large change's direction, and not its size. The other quantities are unchecked. No measured shift was compared for Ho. Measured with Sr alone, in other stacks: the most negative of five caps of unknown dose (Kirsch et al., Applied Physics Letters, 2008), whose shifts were 0.25 to 0.6 V in size (Sivasubramani et al., VLSI Symposium 2007).", "limits": "There is no silicon channel, gate metal or fixed charge, and the layer was put at the interface by hand. The potentials have no explicit long-range electrostatics. PET-MAD's energies favour large dipoles more than r²SCAN's do, so it probably exaggerates differences between layers. The slab's free faces can set its gap. The melt's height is fixed by an assumed volume for each oxide, which the added thickness mostly repeats.", "note": "This is one small glass. Its step scatters from glass to glass by 0.6 to 1.2 V, depending on the layer, so only the mean of many is a prediction. A state's shares are as our DFT code divides it among the atoms, and another division would give other shares.", "caution": "Some of these results are doubtful; see the notes after them.", "zero_of_the_shifts": "The blank only adds HfO₂ to HfO₂, which should shift nothing, yet its vacuum step lies 0.26 ± 0.05 V from that of the stack with no layer, for an unknown cause. So the zero of these shifts is unsure by about that much, and those from the blank were mostly more negative than the measured ones.", "threshold_shift_of_all_cells_V": {"mean": -0.954, "standard_error": 0.081, "cells": 128, "mean_from_the_stack_with_no_layer": -0.689}, "r2SCAN": {"vacuum_step_hafnia_less_silica_eV": -1.834, "slab_gap_eV": 3.892, "highest_filled_state_shares": {"Si": 0.0, "O": 0.95, "Hf": 0.02, "Ho": 0.01, "Sr": 0.03}, "lowest_empty_state_shares": {"Si": 0.0, "O": 0.42, "Hf": 0.56, "Ho": 0.0, "Sr": 0.01}, "threshold_shift_V": 0.218, "largest_force_left_eV_per_angstrom": 0.066, "dopants": {"Ho": {"effective_coordination_number": 4.9, "oxygen_bond_angstrom": 2.279, "share_of_its_oxygens_on_Si": 0.82, "share_of_its_oxygens_on_Hf": 0.27}, "Sr": {"effective_coordination_number": 5.54, "oxygen_bond_angstrom": 2.557, "share_of_its_oxygens_on_Si": 0.34, "share_of_its_oxygens_on_Hf": 0.72}}, "Si_O_Si_bridges": 42, "oxygens_on_one_Si": 12, "O_O_bonds": 0}, "structure_from_the_learned_potentials": {"cell_angstrom": [10.5, 10.5, 29.0], "elements": "Si O Si O O O O O O Si O O O O Si Si O Si O Si O O O O Si O Si Si O O Si O O Si Si Si O O O Si O Si O O O Si Si Si Si O O O O O O O O O O O Si Si O O Si O O Si O O O O Hf O O O O O O O O O O O Hf Hf Hf O Hf O O O O O Hf Hf O O Hf O Hf O O O Hf O O O O Hf Hf O O Hf O O O O Hf Hf O O Hf Hf O O Hf O O Hf O O O Hf Hf O O O Hf O Hf O Hf O O Ho Sr O O Sr Sr O O O Sr Ho O Sr O Sr O", "tags": "11101010110010101110000110000110000010011010110111100110111000100001110011112122211211121222111221212222121122212221211121121112211112211221222211111111111111111", "positions_angstrom": [[6.228, 6.714, 10.75], [10.399, 0.983, 10.372], [3.138, 8.903, 11.665], [9.895, 1.526, 6.163], [6.543, 2.015, 12.289], [2.95, 8.216, 5.441], [4.575, 8.893, 12.366], [3.954, 6.67, 8.866], [7.48, 4.578, 12.53], [1.556, 0.311, 13.771], [7.539, 0.433, 5.395], [5.524, 9.154, 5.366], [2.141, 7.595, 11.441], [8.316, 4.594, 7.807], [9.829, 1.083, 11.922], [4.426, 3.384, 8.689], [3.937, 1.629, 12.276], [7.222, 4.508, 8.986], [2.005, 2.348, 10.448], [0.412, 2.685, 6.706], [1.203, 8.597, 7.352], [1.874, 0.763, 8.331], [1.94, 2.366, 6.29], [7.194, 5.946, 9.721], [7.557, 6.093, 13.183], [10.326, 4.081, 6.141], [7.068, 9.426, 5.836], [8.041, 10.284, 8.436], [0.317, 2.795, 8.335], [5.756, 8.095, 9.965], [3.285, 2.805, 11.326], [9.375, 7.399, 7.387], [2.1, 6.208, 6.935], [9.219, 7.242, 5.769], [4.06, 9.236, 6.096], [2.875, 1.327, 7.141], [2.84, 4.042, 12.237], [3.12, 4.274, 8.361], [8.546, 5.795, 5.444], [7.6, 3.161, 11.737], [8.891, 10.365, 12.408], [1.636, 7.568, 6.163], [7.256, 7.283, 11.992], [5.764, 4.244, 8.336], [7.515, 3.398, 10.144], [5.19, 1.94, 13.304], [8.265, 1.59, 6.272], [4.335, 8.249, 9.109], [0.898, 6.933, 10.554], [4.489, 3.078, 10.265], [7.533, 10.209, 9.941], [0.289, 7.352, 5.236], [3.415, 0.221, 6.097], [10.468, 6.24, 11.62], [3.425, 9.218, 10.057], [9.588, 9.929, 8.1], [8.969, 6.25, 13.901], [9.088, 2.564, 12.069], [0.615, 1.388, 12.963], [7.849, 1.303, 7.85], [10.303, 8.498, 8.15], [2.657, 5.803, 8.41], [1.481, 5.886, 9.482], [7.112, 9.356, 7.468], [8.732, 4.411, 6.263], [4.313, 8.902, 7.647], [8.168, 8.371, 5.235], [0.99, 1.697, 9.37], [2.054, 9.788, 12.58], [0.108, 8.091, 9.696], [4.19, 2.051, 7.786], [7.878, 3.098, 5.77], [1.096, 9.331, 16.65], [6.07, 9.771, 18.497], [0.913, 5.46, 20.16], [2.135, 6.327, 13.938], [0.718, 4.236, 23.764], [4.134, 0.654, 20.033], [4.22, 4.236, 23.764], [0.719, 9.485, 23.765], [9.471, 1.826, 21.755], [9.546, 5.884, 18.22], [0.529, 10.007, 14.794], [7.72, 9.484, 23.764], [1.976, 6.233, 15.933], [4.089, 10.256, 15.845], [5.954, 8.341, 19.755], [4.221, 9.484, 23.764], [5.834, 6.854, 16.245], [5.97, 9.802, 21.945], [5.968, 1.828, 21.755], [9.471, 9.801, 21.944], [1.346, 8.339, 18.762], [4.127, 5.852, 15.697], [9.626, 4.631, 19.682], [2.469, 8.334, 23.335], [4.216, 7.044, 23.702], [5.134, 3.166, 18.877], [9.471, 3.085, 23.337], [2.753, 8.564, 15.934], [4.22, 5.669, 22.234], [7.722, 4.235, 23.765], [7.722, 7.043, 23.705], [4.221, 1.794, 23.712], [2.493, 6.766, 19.483], [2.47, 4.553, 21.946], [6.371, 6.227, 14.298], [3.796, 8.388, 19.781], [9.471, 4.549, 21.942], [5.97, 3.084, 23.338], [9.471, 8.333, 23.336], [7.674, 0.595, 20.172], [0.72, 7.043, 23.709], [4.221, 0.422, 22.239], [2.464, 7.08, 21.751], [4.143, 5.498, 20.117], [0.721, 1.794, 23.71], [7.769, 1.567, 17.893], [5.928, 5.001, 19.079], [9.154, 7.848, 18.092], [2.472, 1.832, 21.757], [7.928, 8.044, 19.584], [9.322, 0.992, 19.147], [2.47, 3.086, 23.339], [0.77, 0.418, 20.038], [0.275, 7.524, 16.343], [2.516, 9.997, 19.484], [5.971, 4.552, 21.946], [5.971, 7.077, 21.753], [5.983, 1.227, 18.941], [7.664, 5.022, 20.081], [2.547, 5.682, 17.881], [10.07, 2.876, 18.994], [7.721, 0.419, 22.237], [0.72, 5.671, 22.235], [9.683, 9.913, 17.753], [5.607, 6.939, 18.385], [7.72, 1.793, 23.707], [0.722, 0.422, 22.238], [2.516, 0.081, 17.581], [7.722, 5.668, 22.235], [9.473, 7.077, 21.753], [5.97, 8.334, 23.335], [2.471, 9.805, 21.947], [2.736, 0.829, 14.733], [6.729, 9.695, 11.77], [0.175, 7.916, 13.379], [5.456, 8.783, 15.817], [0.781, 4.724, 15.613], [0.594, 4.414, 13.089], [4.673, 3.434, 16.337], [4.984, 3.376, 14.003], [5.075, 1.074, 17.013], [7.854, 7.616, 16.662], [2.76, 3.254, 19.781], [4.121, 5.498, 13.354], [5.091, 5.911, 11.479], [8.967, 5.17, 16.04], [5.484, 0.675, 14.296], [7.37, 10.256, 16.255], [6.475, 4.937, 17.126]]}, "structure_after_r2SCAN": {"cell_angstrom": [10.5, 10.5, 29.0], "elements": "Si O Si O O O O O O Si O O O O Si Si O Si O Si O O O O Si O Si Si O O Si O O Si Si Si O O O Si O Si O O O Si Si Si Si O O O O O O O O O O O Si Si O O Si O O Si O O O O Hf O O O O O O O O O O O Hf Hf Hf O Hf O O O O O Hf Hf O O Hf O Hf O O O Hf O O O O Hf Hf O O Hf O O O O Hf Hf O O Hf Hf O O Hf O O Hf O O O Hf Hf O O O Hf O Hf O Hf O O Ho Sr O O Sr Sr O O O Sr Ho O Sr O Sr O", "tags": "11101010110010101110000110000110000010011010110111100110111000100001110011112122211211121222111221212222121122212221211121121112211112211221222211111111111111111", "positions_angstrom": [[6.225, 6.732, 10.703], [10.378, 0.949, 10.345], [3.105, 8.867, 11.629], [9.895, 1.526, 6.163], [6.558, 1.958, 12.134], [2.95, 8.216, 5.441], [4.529, 8.844, 12.349], [3.954, 6.67, 8.866], [7.47, 4.534, 12.425], [1.541, 0.29, 13.684], [7.539, 0.433, 5.395], [5.524, 9.154, 5.366], [2.116, 7.556, 11.415], [8.316, 4.594, 7.807], [9.798, 1.048, 11.885], [4.426, 3.384, 8.689], [3.956, 1.528, 12.172], [7.22, 4.519, 8.961], [1.974, 2.335, 10.441], [0.412, 2.685, 6.706], [1.203, 8.597, 7.352], [1.874, 0.763, 8.331], [1.94, 2.366, 6.29], [7.196, 5.959, 9.687], [7.545, 6.042, 13.081], [10.326, 4.081, 6.141], [7.068, 9.426, 5.836], [8.041, 10.284, 8.436], [0.317, 2.795, 8.335], [5.751, 8.124, 9.951], [3.288, 2.733, 11.284], [9.375, 7.399, 7.387], [2.1, 6.208, 6.935], [9.219, 7.242, 5.769], [4.06, 9.236, 6.096], [2.875, 1.327, 7.141], [2.871, 3.954, 12.222], [3.12, 4.274, 8.361], [8.546, 5.795, 5.444], [7.606, 3.126, 11.639], [8.841, 10.356, 12.405], [1.636, 7.568, 6.163], [7.252, 7.277, 11.948], [5.764, 4.244, 8.336], [7.553, 3.373, 10.06], [5.231, 1.854, 13.161], [8.265, 1.59, 6.272], [4.326, 8.247, 9.1], [0.869, 6.92, 10.523], [4.498, 3.055, 10.254], [7.532, 10.209, 9.941], [0.289, 7.352, 5.236], [3.415, 0.221, 6.097], [10.417, 6.215, 11.56], [3.392, 9.2, 10.032], [9.588, 9.929, 8.1], [8.934, 6.163, 13.843], [9.083, 2.542, 12.026], [0.584, 1.375, 12.912], [7.849, 1.303, 7.85], [10.303, 8.498, 8.15], [2.657, 5.803, 8.41], [1.465, 5.875, 9.462], [7.112, 9.356, 7.468], [8.732, 4.411, 6.263], [4.313, 8.902, 7.647], [8.168, 8.371, 5.235], [0.969, 1.679, 9.355], [2.007, 9.773, 12.489], [0.1, 8.102, 9.693], [4.19, 2.051, 7.786], [7.878, 3.098, 5.77], [1.153, 9.225, 16.502], [6.118, 9.638, 18.23], [0.945, 5.331, 19.884], [2.087, 6.206, 13.791], [0.763, 4.07, 23.487], [4.211, 0.482, 19.784], [4.265, 4.071, 23.487], [0.764, 9.32, 23.488], [9.516, 1.661, 21.478], [9.542, 5.702, 17.897], [0.527, 9.991, 14.708], [7.764, 9.319, 23.487], [1.908, 6.056, 15.755], [4.121, 10.145, 15.618], [6.007, 8.226, 19.508], [4.266, 9.319, 23.488], [5.803, 6.75, 16.049], [6.015, 9.637, 21.668], [6.013, 1.664, 21.478], [9.516, 9.636, 21.667], [1.462, 8.197, 18.504], [4.079, 5.759, 15.518], [9.665, 4.503, 19.399], [2.514, 8.169, 23.058], [4.261, 6.879, 23.425], [5.144, 3.022, 18.655], [9.516, 2.92, 23.06], [2.776, 8.513, 15.673], [4.265, 5.504, 21.957], [7.767, 4.07, 23.488], [7.767, 6.878, 23.428], [4.266, 1.63, 23.435], [2.562, 6.605, 19.236], [2.514, 4.388, 21.669], [6.315, 6.122, 14.141], [3.862, 8.231, 19.565], [9.516, 4.384, 21.665], [6.015, 2.919, 23.061], [9.516, 8.168, 23.059], [7.719, 0.426, 19.9], [0.765, 6.878, 23.432], [4.266, 0.257, 21.962], [2.509, 6.915, 21.474], [4.171, 5.341, 19.86], [0.766, 1.629, 23.434], [7.836, 1.457, 17.642], [5.955, 4.853, 18.834], [9.143, 7.674, 17.772], [2.517, 1.667, 21.48], [7.954, 7.838, 19.304], [9.367, 0.845, 18.898], [2.515, 2.921, 23.062], [0.818, 0.261, 19.778], [0.315, 7.426, 16.135], [2.59, 9.838, 19.269], [6.016, 4.387, 21.67], [6.016, 6.912, 21.476], [6.03, 1.097, 18.673], [7.706, 4.857, 19.808], [2.566, 5.447, 17.671], [10.125, 2.742, 18.749], [7.766, 0.254, 21.96], [0.764, 5.506, 21.958], [9.697, 9.749, 17.536], [5.606, 6.796, 18.164], [7.765, 1.628, 23.43], [0.766, 0.256, 21.961], [2.592, -0.026, 17.383], [7.767, 5.503, 21.958], [9.518, 6.912, 21.476], [6.015, 8.169, 23.058], [2.516, 9.64, 21.671], [2.763, 0.817, 14.588], [6.687, 9.713, 11.747], [0.143, 7.84, 13.345], [5.482, 8.681, 15.621], [0.745, 4.535, 15.434], [0.586, 4.321, 12.9], [4.514, 3.331, 16.173], [5.038, 3.271, 13.894], [5.136, 0.974, 16.768], [7.825, 7.468, 16.393], [2.713, 3.101, 19.474], [4.114, 5.43, 13.236], [5.085, 5.904, 11.396], [8.856, 4.799, 15.825], [5.572, 0.528, 14.053], [7.409, 10.161, 15.974], [6.448, 4.777, 16.886]]}, "notes_on_the_results": {"known_limit": "Where our DFT code holds a lanthanide's 4f shell in the core, it uses pslibrary's PAW files with an added f projector. That projector was set by agreement with VASP, so a repeat in VASP isn't wholly independent. "}, "run_times": ["melt and quench of 2 cells with the learned potential PET-MAD, 64 runs (161 atoms): 2,515 to 6,656 s each on 4 vCPUs (AMD EPYC, Intel Xeon).", "r²SCAN relaxation in our DFT code, 128 runs (161 atoms): 128 to 1,848 s each on 16 vCPUs (AMD EPYC, Intel Xeon).", "HSE06 single point in our DFT code, 4 runs (161 atoms): 502 to 836 s each on 16 vCPUs (AMD EPYC, Intel Xeon)."]}